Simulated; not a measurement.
{"formula": "K2Zn2MnTe4", "space_group": "C2/m", "property": "Bader charges", "method": {"name": "r²SCAN+rVV10, with Bader's analysis of the density", "program": "our DFT code", "known_error": "In our tests on over 100 crystals, our DFT code's and VASP's mean charges of an element differed by 0.01 e in the median, and by about 0.3 e at most, in perchlorates, where our DFT code's match a calculation with all the electrons."}, "notes": ["Sites are numbered by element in the order of the structure's list, and are given only where an element's atoms differ by 0.05 e or more.", "A Bader charge is not an oxidation state: in a salt it's usually smaller, and in an alloy it also counts how the atoms share the space.", "Our own script averages the atoms' charges, and gives any maximum of the density on a bond between two like atoms of a non-metal or metalloid to those atoms.", "The values leave out spin–orbit coupling.", "The remaining notes are on the crystal's structure and ground state.", "Without a U, the gap in r²SCAN+rVV10 of a compound with moments on an open d shell can be several times too narrow.", "r²SCAN+rVV10 can choose the wrong magnetic order, or give one to a crystal that really has none."], "structure": {"cell": {"a": 16.389, "b": 4.236, "c": 8.183, "beta": 108.98}, "sites": [["K", "4i", 0.1242, 0, 0.5513], ["Zn", "4i", 0.3276, 0, 0.0214], ["Mn", "2a", 0, 0, 0], ["Te", "4i", 0.2066, 0, 0.1898], ["Te", "4i", 0.4851, 0, 0.2292]], "relaxed_in": "r²SCAN+rVV10", "starting_structure": "a calculated one from the Alexandria database"}, "values": {"mean_charges_e": {"K": 0.8, "Zn": 0.58, "Mn": 1.04, "Te": -0.95}, "charges_of_unlike_sites_e": {"Te1": -0.89, "Te2": -1.01}, "mean_basin_volumes_Å3": {"K": 22.4, "Zn": 15.8, "Mn": 14.9, "Te": 44.3}}, "ground_state": {"method": "r²SCAN+rVV10", "program": "our DFT code", "energy_above_hull_meV_per_atom": 41, "magnetic_order": "antiferromagnetic"}, "run_times": {"this_property": ["Our DFT code, r²SCAN+rVV10 single point with Bader charges (18 atoms, 80 k-points, spin-polarised): 51 s on 16 vCPUs (Intel Xeon)."]}}